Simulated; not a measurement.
{"subject": "AlN with Te on 6.25% of the N sites (3.0×10²¹ cm⁻³)", "series": ["Dopants on 6.25% of the N sites of AlN (3.0×10²¹ cm⁻³)", "Te on N in AlN"], "host": {"name": "AlN", "space_group": "P6_3mc", "conventional_vectors_ang": {"a": [3.107, 0.0, 0.0], "b": [-1.554, 2.691, 0.0], "c": [0.0, 0.0, 4.979]}, "about": "Its lattice was relaxed beforehand in our DFT code, with r²SCAN.", "conduction_edge_at": "Γ", "valence_edge_at": "Γ"}, "cell": {"about": "One neutral dopant in a periodic cell with the undoped lattice, so the dopants form an ordered array, all of them substitutional, with no pairs, clusters or compensating defects. It doesn't show whether so much can be dissolved, or how much of it would be active in a real sample. In particular, one neutral dopant can't form a negative DX centre by taking another's electron.", "formula": "Al16N15Te", "nearest_dopants_apart_ang": 6.2, "vectors_ang": [[3.107, -5.382, 0.0], [-6.214, 0.0, 0.0], [0.0, 0.0, -9.958]]}, "structure": {"method": "r²SCAN in VASP 6.6.1 (our patched build), on a k-mesh of 4×4×4, shifted off Γ, with our own optimiser. PBEsol first relaxed 6 starts with no symmetry in a cell of 72 atoms: the dopant on its site, with its neighbours moved out or in, with a bond broken in either of two ways, and shaken. r²SCAN then relaxed the lowest few there, each with the symmetry that it nearly had, and the best once more with no symmetry and a bond stretched. The lowest, and up to three others that might be lower at this concentration, were then relaxed in this cell. A form with less symmetry is taken only if it's lower by about 0.03 eV. In r²SCAN, a dopant whose valence differs from the replaced atom's began with a moment, and unless one is given lost it, or was lower without it. A hybrid's own relaxation, which wasn't run, might trap a carrier that this leaves free.", "site": "N site, beside 4 Al", "point_group": "3m", "keeps_the_site's_symmetry": true, "dopant's_move_ang": 0.15, "bonds_ang": ["Al 2.352", "Al 2.352", "Al 2.352", "Al 2.434"], "moment_bohr_magnetons": 1.0, "the_replaced_atom's_bonds_ang": ["Al 1.888", "Al 1.888", "Al 1.888", "Al 1.900"], "atoms_near_the_dopant_ang": ["Te 0.000 0.000 0.000", "Al 1.864 -1.076 0.948", "Al -1.864 -1.076 0.948", "Al 0.000 2.153 0.948", "Al 0.000 0.000 -2.434", "N 1.612 -0.931 -2.476", "N -1.612 -0.931 -2.476", "N 0.000 1.862 -2.476"], "notes": ["The dopant's neighbours lie only 2.49 Å from the next dopant's, so this structure and its levels may be peculiar to this array."]}, "lattice_strain": {"method": "r²SCAN in VASP 6.6.1 (our patched build): the doped cell's stress, less the undoped cell's and corrected for the plane waves' cutoff and the forces left on its atoms, over the host's stiffness. This is the strain that would free the cell, to first order, averaged over the dopant's orientations. It includes the free carriers' own effect. The bands below are at the undoped lattice, and the gap's further change is the undoped host's under this strain, in r²SCAN.", "known_error": "Against measured lattices, for 17 dopants in Si, Ge, diamond, GaAs, GaSb and two oxides, the median error in the strain over the dopants' density was 0.25 Å³, or 9%, with every sign right, which passed our check. In those oxides, Nb's in SrTiO₃ was 1% too large, and Sn's in In₂O₃ 37% too small. It has no layered host.", "mean_linear_strain_percent": 2.576, "by_axis_percent": {"across c": 2.516, "along c": 2.696}, "linear_strain_over_the_dopants'_density_ang3": 8.58, "gap's_further_change_eV": -0.698}, "bands": {"method": "Each method is a self-consistent run in VASP 6.6.1 (our patched build) on the structure above, with a Gaussian smearing of 0.08 eV and no spin–orbit coupling. Our own script unfolds its orbitals by projecting them on the host's Bloch states. A doped cell's band edge is where most of the weight of the host's edge state has gone, so the dopant's own states may lie in the gap beyond it. Where the dopant splits degenerate states, an edge or valley is the mean of those that fold onto one k-point of the cell. Changes are from the same cell with no dopant, and an edge's own shift is against the mean potential at the cores of the host's atoms beyond the dopant's neighbours. A share on an atom is that of the weight within all the atoms' spheres. Carriers count as free where over half of their orbital (or 35%, if that gives a whole number of them) lies on the host's few states nearest the edge, or nearly all on its nearest dozen, and the edge itself holds some. Two filled orbitals that share one such state evenly count as one. The plane waves reach 430 eV, with the PAW files Al_GW, N_GW and Te_GW. Levels are from the doped cell's valence edge, and their ranges are over the k-points that were run. The dopant's own are the states with over a quarter of their weight on it, within the energies that were looked at. For these levels, an edge that isn't well defined is taken as the undoped cell's, aligned by the potential at the cores, or, in a cell with no free carriers or partly filled band, as its lowest empty level, if that is higher.", "known_error": "Which of a dopant's carriers are bound, and its own levels, weren't checked against measurements, and one dopant in a cell can't be a mixture of charge states. Mo on 6.25% of In₂O₃'s In sites has no free electrons here in HSE06, though measured Mo-doped films have 2 to 5×10²⁰ cm⁻³. In our tests on F in ZnO and Al in Si, a cutoff of 620 eV with finer grids moved the meta-GGAs' change of gap, Fermi level and mass by at most 1%. For Al in 54 atoms of Si, a finer k-mesh moved HSE06's by 3%, 1% and under 1%. The array's shape matters. For 147 dopants in two shapes of cell, scaled to one concentration, r²SCAN's change of gap differed by a median of 0.012 eV (28% of it), and for one in ten by over 0.04 eV, or more than its own size.", "HSE06, a screened hybrid": {"k_mesh": "3×3×3, through Γ", "spin": "It was started with a moment, and the array's moments are all parallel. An edge's level is the two spins' mean.", "outcome": "It gives no free carriers.", "moment_bohr_magnetons": {"cell": 1.0, "in_the_dopant's_sphere": 0.0, "in_its_neighbours'": 0.24}, "undoped_gap_eV": 5.584, "conduction_edge": {"note": "It isn't well defined, since the dopant spreads its weight over levels that lie well apart.", "split_in_the_minority_spin_between": [{"shift_eV": -0.899, "weight_percent": 38}, {"shift_eV": 0.585, "weight_percent": 42}]}, "valence_edge": {"shift_eV": 0.53, "weight_kept_percent": 54, "on_the_dopant_percent": 33.0, "split_in_the_majority_spin_between": [{"shift_eV": -0.896, "weight_percent": 37}, {"shift_eV": 0.52, "weight_percent": 54}], "minority_spin_over_majority_eV": 0.021}, "gap_between_the_cell's_filled_and_empty_bands_at_the_k_points_run_eV": 1.565, "impurity_bands_in_the_gap": [{"spin": "majority", "range_at_its_few_k_points_eV": [-0.08, 1.4], "on_the_dopant_percent": 45, "on_its_neighbours_percent": 8, "can_hold_electrons": 1}, {"spin": "minority", "range_at_its_few_k_points_eV": [-0.05, 1.43], "on_the_dopant_percent": 45, "on_its_neighbours_percent": 8, "can_hold_electrons": 1}, {"spin": "majority", "range_at_its_few_k_points_eV": [0.15, 1.4], "on_the_dopant_percent": 48, "on_its_neighbours_percent": 10, "can_hold_electrons": 1}, {"spin": "minority", "range_at_its_few_k_points_eV": [0.17, 1.43], "on_the_dopant_percent": 48, "on_its_neighbours_percent": 10, "can_hold_electrons": 1}, {"spin": "majority", "range_at_its_few_k_points_eV": [1.81, 2.59], "on_the_dopant_percent": 2, "on_its_neighbours_percent": 37, "can_hold_electrons": 1}, {"spin": "minority", "range_at_its_few_k_points_eV": [4.16, 5.06], "on_the_dopant_percent": 1, "on_its_neighbours_percent": 42, "can_hold_electrons": 1}], "dopant's_own_levels": [{"shell": "p", "spin": "majority", "range_at_its_few_k_points_eV": [-0.08, 0.25], "on_the_dopant_percent": 44}, {"shell": "p", "spin": "majority", "range_at_its_few_k_points_eV": [0.99, 1.01], "on_the_dopant_percent": 49}, {"shell": "p", "spin": "minority", "range_at_its_few_k_points_eV": [1.03, 1.05], "on_the_dopant_percent": 49}], "energies_looked_at_eV": [0.0, 8.6], "notes": ["Its k-mesh is too coarse to give a wide band's mean level or filling, and may part one such band into several entries."]}, "r²SCAN, a meta-GGA": {"k_mesh": "6×6×6, shifted off Γ", "spin": "It was started with a moment, and the array's moments are all parallel. An edge's level is the two spins' mean.", "outcome": "It gives no free carriers.", "moment_bohr_magnetons": {"cell": 1.0, "in_the_dopant's_sphere": 0.0, "in_its_neighbours'": 0.23}, "undoped_gap_eV": 4.882, "conduction_edge": {"note": "It isn't well defined, since the dopant spreads its weight over levels that lie well apart.", "split_in_the_minority_spin_between": [{"shift_eV": -0.799, "weight_percent": 40}, {"shift_eV": 0.625, "weight_percent": 40}]}, "valence_edge": {"shift_eV": 0.456, "weight_kept_percent": 58, "on_the_dopant_percent": 30.0, "split_in_the_majority_spin_between": [{"shift_eV": -0.909, "weight_percent": 33}, {"shift_eV": 0.447, "weight_percent": 58}], "minority_spin_over_majority_eV": 0.019}, "gap_between_the_cell's_filled_and_empty_bands_at_the_k_points_run_eV": 1.194, "impurity_bands_in_the_gap": [{"spin": "majority", "mean_eV": 0.26, "range_eV": [-0.09, 1.33], "filled_percent": 100, "on_the_dopant_percent": 43, "on_its_neighbours_percent": 8, "can_hold_electrons": 1}, {"spin": "minority", "mean_eV": 0.28, "range_eV": [-0.06, 1.37], "filled_percent": 100, "on_the_dopant_percent": 43, "on_its_neighbours_percent": 8, "can_hold_electrons": 1}, {"spin": "majority", "mean_eV": 0.8, "range_eV": [0.13, 1.33], "filled_percent": 100, "on_the_dopant_percent": 47, "on_its_neighbours_percent": 11, "can_hold_electrons": 1}, {"spin": "minority", "mean_eV": 0.84, "range_eV": [0.14, 1.37], "filled_percent": 100, "on_the_dopant_percent": 47, "on_its_neighbours_percent": 11, "can_hold_electrons": 1}, {"spin": "majority", "mean_eV": 2.19, "range_eV": [1.68, 2.43], "filled_percent": 100, "on_the_dopant_percent": 2, "on_its_neighbours_percent": 37, "can_hold_electrons": 1}, {"spin": "minority", "mean_eV": 4.26, "range_eV": [3.63, 4.55], "filled_percent": 0, "on_the_dopant_percent": 1, "on_its_neighbours_percent": 41, "can_hold_electrons": 1}], "dopant's_own_levels": [{"shell": "p", "lies": "in the valence band", "spin": "majority", "mean_eV": -0.11, "range_eV": [-0.65, 0.24], "filled_percent": 100, "on_the_dopant_percent": 41}, {"shell": "p", "lies": "in the valence band", "spin": "minority", "mean_eV": -0.08, "range_eV": [-0.61, 0.25], "filled_percent": 100, "on_the_dopant_percent": 41}, {"shell": "p", "lies": "in the gap", "spin": "majority", "mean_eV": 0.84, "range_eV": [0.52, 1.33], "filled_percent": 100, "on_the_dopant_percent": 48}, {"shell": "p", "lies": "in the gap", "spin": "minority", "mean_eV": 0.88, "range_eV": [0.56, 1.37], "filled_percent": 100, "on_the_dopant_percent": 47}], "energies_looked_at_eV": [-2.0, 7.9]}, "TASK, a meta-GGA made for band gaps": {"k_mesh": "6×6×6, shifted off Γ", "spin": "It was started with a moment, and the array's moments are all parallel. An edge's level is the two spins' mean.", "outcome": "It gives no free carriers.", "moment_bohr_magnetons": {"cell": 1.0, "in_the_dopant's_sphere": 0.0, "in_its_neighbours'": 0.27}, "undoped_gap_eV": 5.876, "conduction_edge": {"note": "It isn't well defined, since the dopant spreads its weight over levels that lie well apart.", "split_in_the_minority_spin_between": [{"shift_eV": -1.173, "weight_percent": 32}, {"shift_eV": 0.583, "weight_percent": 48}]}, "valence_edge": {"shift_eV": 0.493, "weight_kept_percent": 58, "on_the_dopant_percent": 30.0, "split_in_the_majority_spin_between": [{"shift_eV": -0.945, "weight_percent": 33}, {"shift_eV": 0.482, "weight_percent": 58}], "minority_spin_over_majority_eV": 0.02}, "gap_between_the_cell's_filled_and_empty_bands_at_the_k_points_run_eV": 1.521, "impurity_bands_in_the_gap": [{"spin": "majority", "mean_eV": 0.27, "range_eV": [-0.11, 1.38], "filled_percent": 100, "on_the_dopant_percent": 43, "on_its_neighbours_percent": 8, "can_hold_electrons": 1}, {"spin": "minority", "mean_eV": 0.3, "range_eV": [-0.07, 1.43], "filled_percent": 100, "on_the_dopant_percent": 43, "on_its_neighbours_percent": 8, "can_hold_electrons": 1}, {"spin": "majority", "mean_eV": 0.82, "range_eV": [0.14, 1.38], "filled_percent": 100, "on_the_dopant_percent": 47, "on_its_neighbours_percent": 11, "can_hold_electrons": 1}, {"spin": "minority", "mean_eV": 0.87, "range_eV": [0.15, 1.43], "filled_percent": 100, "on_the_dopant_percent": 47, "on_its_neighbours_percent": 11, "can_hold_electrons": 1}, {"spin": "majority", "mean_eV": 2.45, "range_eV": [1.97, 2.69], "filled_percent": 100, "on_the_dopant_percent": 2, "on_its_neighbours_percent": 37, "can_hold_electrons": 1}, {"spin": "minority", "mean_eV": 4.77, "range_eV": [4.21, 5.05], "filled_percent": 0, "on_the_dopant_percent": 1, "on_its_neighbours_percent": 42, "can_hold_electrons": 1}], "dopant's_own_levels": [{"shell": "p", "lies": "in the valence band", "spin": "majority", "mean_eV": -0.11, "range_eV": [-0.66, 0.23], "filled_percent": 100, "on_the_dopant_percent": 41}, {"shell": "p", "lies": "in the valence band", "spin": "minority", "mean_eV": -0.08, "range_eV": [-0.62, 0.25], "filled_percent": 100, "on_the_dopant_percent": 41}, {"shell": "p", "lies": "in the gap", "spin": "minority", "mean_eV": 0.92, "range_eV": [0.59, 1.43], "filled_percent": 100, "on_the_dopant_percent": 48}, {"shell": "p", "lies": "in the gap", "spin": "majority", "mean_eV": 1.0, "range_eV": [0.81, 1.38], "filled_percent": 100, "on_the_dopant_percent": 48}], "energies_looked_at_eV": [-2.1, 8.9]}, "LAK, a meta-GGA made for gaps and bonding": {"k_mesh": "6×6×6, shifted off Γ", "spin": "It was started with a moment, and the array's moments are all parallel. An edge's level is the two spins' mean.", "outcome": "It gives no free carriers.", "moment_bohr_magnetons": {"cell": 1.0, "in_the_dopant's_sphere": 0.0, "in_its_neighbours'": 0.24}, "undoped_gap_eV": 5.365, "conduction_edge": {"note": "It isn't well defined, since the dopant spreads its weight over levels that lie well apart.", "split_in_the_minority_spin_between": [{"shift_eV": -1.008, "weight_percent": 35}, {"shift_eV": 0.576, "weight_percent": 45}]}, "valence_edge": {"shift_eV": 0.503, "weight_kept_percent": 56, "on_the_dopant_percent": 30.0, "split_in_the_majority_spin_between": [{"shift_eV": -0.87, "weight_percent": 35}, {"shift_eV": 0.493, "weight_percent": 56}], "minority_spin_over_majority_eV": 0.02}, "gap_between_the_cell's_filled_and_empty_bands_at_the_k_points_run_eV": 1.383, "impurity_bands_in_the_gap": [{"spin": "majority", "mean_eV": 0.28, "range_eV": [-0.04, 1.35], "filled_percent": 100, "on_the_dopant_percent": 43, "on_its_neighbours_percent": 9, "can_hold_electrons": 1}, {"spin": "minority", "mean_eV": 0.31, "range_eV": [0.0, 1.4], "filled_percent": 100, "on_the_dopant_percent": 43, "on_its_neighbours_percent": 9, "can_hold_electrons": 1}, {"spin": "majority", "mean_eV": 0.82, "range_eV": [0.15, 1.36], "filled_percent": 100, "on_the_dopant_percent": 46, "on_its_neighbours_percent": 12, "can_hold_electrons": 1}, {"spin": "minority", "mean_eV": 0.86, "range_eV": [0.16, 1.4], "filled_percent": 100, "on_the_dopant_percent": 46, "on_its_neighbours_percent": 12, "can_hold_electrons": 1}, {"spin": "majority", "mean_eV": 2.23, "range_eV": [1.72, 2.47], "filled_percent": 100, "on_the_dopant_percent": 2, "on_its_neighbours_percent": 37, "can_hold_electrons": 1}, {"spin": "minority", "mean_eV": 4.45, "range_eV": [3.85, 4.73], "filled_percent": 0, "on_the_dopant_percent": 1, "on_its_neighbours_percent": 43, "can_hold_electrons": 1}], "dopant's_own_levels": [{"shell": "p", "lies": "in the valence band", "spin": "majority", "mean_eV": -0.09, "range_eV": [-0.64, 0.24], "filled_percent": 100, "on_the_dopant_percent": 41}, {"shell": "p", "lies": "in the valence band", "spin": "minority", "mean_eV": -0.07, "range_eV": [-0.74, 0.26], "filled_percent": 100, "on_the_dopant_percent": 41}, {"shell": "p", "lies": "in the gap", "spin": "majority", "mean_eV": 0.86, "range_eV": [0.54, 1.36], "filled_percent": 100, "on_the_dopant_percent": 47}, {"shell": "p", "lies": "in the gap", "spin": "minority", "mean_eV": 0.91, "range_eV": [0.59, 1.4], "filled_percent": 100, "on_the_dopant_percent": 47}], "energies_looked_at_eV": [-2.0, 8.4]}, "agreement": "The methods agree on the number of free carriers."}, "run_times": ["PBEsol relaxation of a doped cell in VASP, 6 runs (72 atoms): 242 to 414 s each on 8 vCPUs (AMD EPYC, Intel Xeon).", "r²SCAN relaxation of a doped cell in VASP, 3 runs (72 atoms): 803 to 2,300 s each on 32 vCPUs (AMD EPYC, Intel Xeon).", "r²SCAN relaxation of a doped cell in VASP, 2 runs (32 atoms): 623 to 1,262 s each on 16 vCPUs (AMD EPYC, Intel Xeon).", "r²SCAN stress of the doped cell in VASP (32 atoms): 432 s on 16 vCPUs (AMD EPYC).", "r²SCAN stress of the undoped cell in VASP (32 atoms): 405 s on 8 vCPUs (AMD EPYC).", "r²SCAN bands of the doped cell in VASP (32 atoms): 246 s on 16 vCPUs (AMD EPYC).", "r²SCAN bands of the undoped cell in VASP (32 atoms): 327 s on 16 vCPUs (AMD EPYC).", "TASK bands of the doped cell in VASP (32 atoms): 437 s on 16 vCPUs (AMD EPYC).", "TASK bands of the undoped cell in VASP (32 atoms): 138 s on 16 vCPUs (Intel Xeon).", "LAK bands of the doped cell in VASP (32 atoms): 304 s on 16 vCPUs (AMD EPYC).", "LAK bands of the undoped cell in VASP (32 atoms): 217 s on 16 vCPUs (Intel Xeon).", "HSE06 bands of the doped cell in VASP (32 atoms): 1,392 s on 32 vCPUs (Intel Xeon).", "HSE06 bands of the undoped cell in VASP (32 atoms): 705 s on 32 vCPUs (AMD EPYC)."]}